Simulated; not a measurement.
{"material": "amorphous In₃₃Sn₂₈Al₂₄Mg₁₅ oxide", "family": "amorphous oxide semiconductors", "design": {"base": "In", "second": "Sn", "second_percent": 28, "third": "Al", "third_percent": 24, "fourth": "Mg", "fourth_percent": 15}, "nominal_atomic_percent": {"Al": 9.36, "In": 12.87, "Mg": 5.85, "O": 61.01, "Sn": 10.92}, "method": "One cell of this glass, which learned potentials quenched from the melt and DFT then relaxed. One cell's values scatter about the glass's. Springs kept the hot anions from pairing. So fast a quench leaves more disorder than a real glass has, and the composition may really crystallise or unmix. VASP then calculated the cells in r²SCAN+rVV10 at one k-point, without spin. A cell counts as relaxed if no force is over 0.15 eV/Å. A learned potential proposes how the ions follow a strain or a field, and directions in which it slides are pinned. That can leave one cell's modulus a fifth too high. The moduli are Voigt's averages, an upper bound. Neighbours are counted within 1.32 times the cation's usual distance to its three nearest anions, and their means are over the cations. The mean bond length averages each kind of bond's median. The formation energy is from the elements' crystals and molecules, whose runs had their own cutoff and k-meshes, with no correction. The electrons' responses are plain r²SCAN's. The spectrum is of independent electrons on a finer mesh, with the empty bands raised by HSE06's shift. Tauc's line is fitted where α is 30,000 to 200,000 per cm, and no gap is given where it ends well below the cells' lowest transitions. The index is at 633 nm, from ε∞ in a finite field, with that spectrum's dispersion.", "check_against_measurements": {"summary": "Against measurements on dense films and bulk glasses of oxides and oxynitrides, this method's mean error, and its root-mean-square error in a change, were: density 1% low and 5% (45 cases); Young's modulus 18% low and 21% (29 cases); index 1% high and 3% (34 cases); dielectric constant κ 3% low and 37% (76 cases); Tauc gap 13% low and 23% (31 cases, and 1 with no value). Over amorphous materials of all sorts, they were 1% high and 2% for 50 bond lengths, and 1% high and 13% for 53 coordination numbers. No formation energy or thermal conductivity was compared.", "properties": {"density": {"bar": "met", "least_change_taken_as_resolved": "12%"}, "Young's modulus": {"bar": "missed, with an error in a change of 21% (23% among films), against a bar of 11% and 64% for predicting no change", "least_change_taken_as_resolved": "26%"}, "refractive index": {"bar": "missed, with an error in a change of 4.1% among films, against a bar of 3.5% and 19% for predicting no change", "least_change_taken_as_resolved": "7%"}, "dielectric constant κ": {"bar": "missed, with an error in a change of 37% (45% among films), against a bar of 15% and 90% for predicting no change", "least_change_taken_as_resolved": "57%"}, "mean bond length": {"bar": "missed, with an error in a change of 2.7% among films, against a bar of 2% and 22% for predicting no change", "least_change_taken_as_resolved": "4%"}, "mean coordination number": {"bar": "missed, with an error in a change of 13% (15% among films), against a bar of 10% and 69% for predicting no change", "least_change_taken_as_resolved": "17%"}}}, "atoms_in_the_cell": {"Al": 9, "In": 13, "Mg": 5, "O": 60, "Sn": 11}, "density_g_per_cm3": 5.805, "youngs_modulus_gpa": 119.574, "mean_coordination": 5.5, "mean_bond_length_angstrom": 2.058, "formation_energy_ev_per_atom": -2.234, "bulk_modulus_gpa": 117.991, "shear_modulus_gpa": 44.916, "failures": [], "structure_from_the_learned_potential": {"cubic_cell_side_angstrom": 10.6, "positions_angstrom": {"Al": [[7.01, 10.177, 9.619], [6.457, 8.902, 3.752], [6.579, 6.644, 1.432], [2.408, 2.801, 3.201], [9.833, 7.087, 0.589], [5.551, 0.227, 7.208], [4.314, 8.716, 5.778], [9.915, 9.458, 9.106], [2.826, 1.294, 6.619]], "In": [[5.386, 2.786, 4.987], [7.54, 2.408, 8.086], [3.983, 5.492, 3.109], [1.659, 0.69, 1.13], [1.944, 6.708, 5.416], [8.967, 2.252, 0.428], [1.152, 7.881, 2.744], [8.882, 7.572, 4.086], [10.579, 2.352, 5.553], [5.986, 6.063, 6.163], [5.264, 4.069, 0.383], [3.323, 4.373, 7.431], [1.797, 4.304, 10.584]], "Mg": [[8.778, 9.887, 1.426], [3.168, 10.187, 3.892], [7.902, 0.475, 4.952], [7.82, 8.363, 6.925], [2.726, 9.35, 8.661]], "O": [[5.58, 7.818, 4.982], [4.72, 10.45, 5.554], [0.122, 7.908, 9.826], [1.653, 8.106, 7.231], [6.268, 4.648, 4.704], [0.364, 5.739, 6.393], [2.381, 9.252, 2.023], [3.341, 7.842, 9.95], [4.669, 5.879, 7.761], [6.638, 1.513, 6.319], [7.493, 10.368, 3.045], [4.83, 7.175, 2.009], [4.355, 8.667, 7.519], [9.764, 0.481, 5.601], [8.203, 6.47, 0.43], [6.907, 7.108, 8.162], [0.226, 8.248, 4.686], [6.874, 9.798, 7.83], [3.686, 0.505, 7.925], [2.498, 1.108, 2.971], [3.497, 4.881, 1.09], [2.042, 2.019, 10.012], [1.104, 3.448, 4.266], [7.392, 0.703, 0.571], [5.939, 1.082, 8.948], [9.607, 3.036, 7.353], [3.994, 3.413, 3.498], [1.51, 2.365, 7.176], [1.701, 5.999, 3.371], [10.444, 3.382, 10.03], [5.777, 8.987, 10.364], [1.87, 5.281, 8.708], [1.924, 0.188, 5.603], [0.751, 10.443, 8.498], [4.998, 9.879, 2.695], [3.659, 5.548, 5.378], [7.25, 7.708, 2.704], [7.765, 9.101, 5.085], [8.148, 6.538, 5.835], [5.846, 6.074, 10.353], [10.243, 0.553, 0.971], [9.875, 8.234, 1.966], [2.961, 8.4, 4.701], [9.235, 5.649, 3.363], [8.507, 9.285, 10.105], [7.348, 3.595, 10.047], [9.165, 3.32, 2.214], [4.205, 3.453, 9.193], [4.856, 2.019, 0.956], [1.429, 3.274, 1.799], [3.863, 2.673, 6.305], [6.738, 2.253, 3.452], [6.42, 4.939, 2.043], [9.404, 5.728, 8.466], [7.236, 4.46, 7.481], [3.311, 10.422, 10.541], [0.395, 5.805, 1.015], [8.862, 3.568, 4.997], [9.01, 1.132, 9.034], [9.669, 8.699, 7.478]], "Sn": [[6.113, 0.913, 2.08], [5.066, 7.448, 8.973], [0.188, 4.585, 2.684], [0.537, 6.71, 8.229], [7.734, 4.154, 3.378], [0.299, 1.948, 8.727], [9.073, 4.891, 6.554], [4.053, 1.521, 9.686], [4.099, 8.789, 1.003], [0.416, 9.603, 6.245], [7.587, 5.527, 9.311]]}}, "structure_relaxed_by_dft": {"cubic_cell_side_angstrom": 10.565, "positions_angstrom": {"Al": [[6.976, 10.096, 9.605], [6.414, 8.877, 3.744], [6.556, 6.633, 1.423], [2.403, 2.816, 3.18], [9.78, 7.126, 0.562], [5.533, 0.178, 7.18], [4.295, 8.655, 5.744], [9.829, 9.585, 9.08], [2.813, 1.314, 6.594]], "In": [[5.378, 2.763, 4.97], [7.532, 2.343, 8.064], [3.998, 5.493, 3.128], [1.659, 0.697, 1.119], [1.91, 6.678, 5.389], [8.938, 2.233, 0.444], [1.143, 7.867, 2.733], [8.846, 7.562, 4.07], [10.549, 2.348, 5.51], [5.981, 6.033, 6.163], [5.225, 4.055, 0.399], [3.274, 4.366, 7.387], [1.784, 4.321, 10.549]], "Mg": [[8.734, 9.844, 1.448], [3.158, 10.162, 3.872], [7.875, 0.455, 4.957], [7.819, 8.311, 6.922], [2.704, 9.33, 8.633]], "O": [[5.54, 7.745, 4.933], [4.749, 10.377, 5.495], [0.129, 7.96, 9.801], [1.671, 8.086, 7.193], [6.238, 4.633, 4.693], [0.352, 5.727, 6.395], [2.365, 9.247, 2.018], [3.307, 7.81, 9.916], [4.636, 5.853, 7.739], [6.618, 1.482, 6.3], [7.469, 10.341, 3.049], [4.809, 7.158, 2.001], [4.36, 8.657, 7.491], [9.748, 0.476, 5.553], [8.171, 6.437, 0.439], [6.884, 7.069, 8.147], [0.222, 8.228, 4.679], [6.87, 9.741, 7.816], [3.692, 0.509, 7.875], [2.484, 1.121, 2.963], [3.469, 4.871, 1.118], [2.048, 2.03, 9.963], [1.104, 3.47, 4.245], [7.378, 0.692, 0.563], [5.932, 1.048, 8.927], [9.558, 2.983, 7.347], [3.994, 3.407, 3.478], [1.52, 2.415, 7.138], [1.69, 5.984, 3.345], [10.386, 3.356, 9.992], [5.748, 8.928, 10.343], [1.844, 5.287, 8.683], [1.938, 0.198, 5.576], [0.81, 10.424, 8.425], [4.981, 9.844, 2.679], [3.626, 5.52, 5.367], [7.223, 7.71, 2.674], [7.713, 9.059, 5.086], [8.135, 6.513, 5.83], [5.819, 6.036, 10.323], [10.211, 0.525, 0.937], [9.828, 8.222, 1.979], [2.937, 8.369, 4.666], [9.193, 5.641, 3.359], [8.462, 9.2, 10.11], [7.342, 3.534, 10.018], [9.139, 3.31, 2.216], [4.212, 3.451, 9.145], [4.837, 2.003, 0.952], [1.406, 3.256, 1.773], [3.861, 2.67, 6.279], [6.723, 2.261, 3.424], [6.394, 4.932, 2.044], [9.377, 5.713, 8.464], [7.212, 4.417, 7.469], [3.306, 10.391, 10.493], [0.369, 5.817, 0.989], [8.831, 3.557, 4.995], [9.066, 0.962, 8.955], [9.649, 8.699, 7.479]], "Sn": [[6.098, 0.913, 2.072], [5.035, 7.406, 8.945], [0.182, 4.594, 2.657], [0.521, 6.745, 8.224], [7.71, 4.153, 3.376], [0.329, 1.945, 8.69], [9.049, 4.866, 6.559], [4.053, 1.523, 9.642], [4.068, 8.758, 1.001], [0.43, 9.578, 6.232], [7.561, 5.482, 9.295]]}}, "run_times": ["melt and quench on the learned potential PET-MAD-S 1.6 (with VASP's single points, to correct its pressure), 6 runs (97 to 100 atoms): 2,733 to 4,899 s each on 16 vCPUs (AMD EPYC).", "r²SCAN+rVV10 relaxation in VASP, 6 runs (97 to 100 atoms): 443 to 1,827 s each on 16 vCPUs (AMD EPYC).", "r²SCAN response to a field in VASP, 4 runs (100 atoms): 862 to 2,056 s each on 16 vCPUs (AMD EPYC, Intel Xeon).", "r²SCAN+rVV10 force constants in VASP, 4 runs (100 atoms): 794 to 1,162 s each on 16 vCPUs (AMD EPYC).", "r²SCAN+rVV10 elastic constants in VASP, 6 runs (97 to 100 atoms): 1,024 to 2,089 s each on 16 vCPUs (AMD EPYC, Intel Xeon).", "HSE06 levels in VASP, 4 runs (100 atoms): 214 to 396 s each on 16 vCPUs (AMD EPYC).", "r²SCAN optical spectrum in VASP, 4 runs (100 atoms): 1,398 to 2,191 s each on 16 vCPUs (AMD EPYC)."]}